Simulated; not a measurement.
{"formula": "Ti2VNi", "space_group": "P4/mmm", "property": "relaxed structure and formation energy", "method": {"name": "r²SCAN", "program": "dft", "known_error": "On magnetic metals in our tests, it missed measured formation enthalpies by 0.08 eV per atom and volumes by 2% on average. Its competing phases and elements may have used any of our builds. Put on one zero, their energies agreed within 0.13 meV per atom in nine of ten, but about one magnetic run in fifty ended in another state."}, "notes": ["A learned potential took the relaxation's first steps, and DFT finished it. No distortion of lower symmetry was looked for, except any that an order of spins or orbitals brings, so the crystal may be unstable against one.", "The hull is built from a list of measured and predicted phases of these elements, in the same method. Most of those were relaxed by a learned potential and then loosely by DFT, which in a few left the potential's cell as it was.", "In our tests the cohesive energies of 22 transition metals missed by 0.4 eV per atom on average, and a compound carries its elements' errors in proportion.", "The states at the Fermi level are averaged over about 0.1 eV.", "The formation energy is relative to ω-Ti (lower in r²SCAN than its usual form), bcc V and ferromagnetic fcc Ni.", "A non-collinear magnetic order, of which none was calculated, may be lower.", "r²SCAN can give a metal moments that are too large, or that the real one lacks, and can choose the wrong order."], "values": {"formation_energy_eV_per_atom": -0.202, "energy_above_hull_meV_per_atom": 13, "cohesive_energy_eV_per_atom": 4.88, "band_gap_eV": 0.0, "states_at_fermi_level_per_eV_per_atom": 1.02, "unenhanced_sommerfeld_coefficient_mJ_per_K2_per_mol_of_atoms": 2.4, "density_g_per_cm3": 5.93, "volume_Å3_per_atom": 14.38, "magnetic_order": "antiferromagnetic", "kind_of_order_is_decided_in_this_method": true, "net_moment_μB_per_formula_unit": 0.0, "dimensions_of_bonding": 3, "is_polar": false, "nearest_neighbours_Å": {"Ti–Ni": 2.62, "Ti–V": 2.69}, "neighbours": {"Ti": "4 Ni at 2.62 Å, 4 V at 2.69 Å and 6 Ti (1 at 2.95, 4 at 3.06 and 1 at 3.20 Å)", "V": "8 Ti at 2.69 Å, 4 V at 3.06 Å and 2 Ni at 3.08 Å", "Ni": "8 Ti at 2.62 Å, 4 Ni at 3.06 Å and 2 V at 3.08 Å"}, "lowest_mixture_of_other_formulas": [{"formula": "Ti2V2Ni", "space_group": "I4/mmm", "share_of_atoms": 0.625, "formation_energy_eV_per_atom": -0.177, "structure_is_from": "Alexandria"}, {"formula": "Ti2Ni", "space_group": "Fd-3m", "share_of_atoms": 0.375, "formation_energy_eV_per_atom": -0.28, "structure_is_from": "the Materials Project"}], "energy_above_that_mixture_meV_per_atom": 13}, "structure": {"cell": {"a": 3.058, "c": 6.151}, "sites": [["Ti", "2g", 0, 0, 0.2599], ["V", "1c", 0.5, 0.5, 0], ["Ni", "1d", 0.5, 0.5, 0.5]], "relaxed_in": "r²SCAN", "before_relaxation": {"source": "a calculated one from the Alexandria database", "space_group": "P4/mmm", "cell": {"a": 3.035, "c": 6.212}, "sites": [["Ti", "2g", 0, 0, 0.252], ["V", "1c", 0.5, 0.5, 0], ["Ni", "1d", 0.5, 0.5, 0.5]]}}, "notes_on_the_results": {"notes": ["Another structure of this formula, one built by analogy with a form of Ti₂MnNi, in space group Fm-3m, lies 47 meV per atom above the crystal."]}, "run_times": {"relaxation_and_ground_state": ["The learned potential PET-OMat, first guess at the structure, which DFT may not use (4 atoms): 7 s on 4 vCPUs (Intel Xeon).", "r²SCAN single point, 13 runs: from 6 s (4 atoms, 512 k-points, light settings) to 47 s (16 atoms, 128 k-points, spin-polarised, light settings) on 4 vCPUs (AMD EPYC), summing to 3.5 min.", "r²SCAN single point, 2 runs (16 atoms, 216 k-points, spin-polarised, light settings): 18 to 20 s each on 16 vCPUs (AMD EPYC).", "r²SCAN relaxation (4 atoms, 648 k-points, spin-polarised, 5 steps): 17 s on 4 vCPUs (AMD EPYC).", "r²SCAN relaxation, 3 runs (spin-polarised): from 13 s (8 atoms, 360 k-points, 5 steps) to 20 s (8 atoms, 324 k-points, 7 steps) on 16 vCPUs (AMD EPYC), summing to 53 s.", "r²SCAN single point with band energies (8 atoms, 768 k-points, bands at 186 k-points, spin-polarised): 13 s on 16 vCPUs (AMD EPYC).", "Together these used 43 vCPU-minutes."]}}